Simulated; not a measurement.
{"formula": "AgZn2WO6", "space_group": "P1", "property": "spontaneous polarisation and its reversal", "method": {"name": "r²SCAN, by the Berry phase along a path from a relaxed non-polar structure, at 0 K", "program": "The DFT code, with our own scripts for that structure, the path, the branch and the barrier", "known_error": "In our tests on 22 ferroelectric phases, the polarisation at 0 K was typically 28% from the one measured at finite temperature and usually too high, by half or more in all five with barriers under 5 meV per atom. At worst it was 6.6 times the measured one in SrBi₂Ta₂O₉ and 3.5 times in Sn₂P₂S₆, or 1.9 and 2.3 times other published values, which we took up only after seeing those misses. No measurement tests the barrier or the field."}, "notes": ["The polarisation is the change from the reference, a non-polar structure halfway to the reversed crystal, on the one branch that the Berry phase follows over 7 points of a path from there to the crystal, which are interpolated and not relaxed. It is the charge that this route carries, and one that moves other atoms, or turns whole molecules, can give another size or the opposite sign.", "The components add as vectors along the cell's oblique axes, and so aren't projections.", "The reference was relaxed with its symmetry held, and is given with its own axes, origin and order of sites.", "The shifts of the crystal's sites run from the reference to the crystal, and are measured from the mean of the O atoms.", "The ideal field comes from the path's steepest slope of the energy against the polarisation, with the whole crystal turning over at once. Real crystals switch at far lower fields, by moving the walls between domains, if they don't break down first.", "Of six far references that were found, DFT was given only the nearest two.", "References were sought only in the cell of the crystal's magnetic order. An antipolar order that needs a larger cell wasn't tried, and could lie far lower, even below the crystal.", "The values leave out spin–orbit coupling.", "The remaining notes are on the crystal's structure and ground state.", "r²SCAN can choose the wrong magnetic order, or give one to a crystal that really has none."], "caution": "Some of these results are doubtful; see the notes after them.", "structure": {"cell": {"a": 5.056, "b": 5.479, "c": 5.577, "alpha": 115.8, "beta": 115.7, "gamma": 89.36}, "sites": [["Ag", "1a", 0, 0, 0], ["Zn", "1a", 0.1709, 0.6865, 0.4522], ["Zn", "1a", 0.783, 0.1769, 0.4634], ["W", "1a", 0.4874, 0.4973, 0.9928], ["O", "1a", 0.1687, 0.2158, 0.8346], ["O", "1a", 0.2528, 0.7138, 0.8367], ["O", "1a", 0.4952, 0.6955, 0.369], ["O", "1a", 0.5648, 0.3355, 0.6704], ["O", "1a", 0.8174, 0.3347, 0.2106], ["O", "1a", 0.8599, 0.8263, 0.2116]], "relaxed_in": "r²SCAN", "starting_structure": "a calculated one from the Materials Project"}, "values": {"spontaneous_polarisation_μC_per_cm2": 44.1, "switching_barrier_upper_bound_meV_per_atom": 8.1, "polar_well_depth_upper_bound_meV_per_atom": -1.7, "ideal_switching_field_upper_bound_MV_per_cm": 7.9, "its_components_along_the_axes_μC_per_cm2": {"a": -39.3, "b": -39.0, "c": -36.3}, "quanta_between_branches_μC_per_cm2": {"a": 66.2, "b": 71.8, "c": 73.1}, "shifts_along_the_polarisation_Å": {"Ag": 0.14, "Zn1": 0.34, "Zn2": 0.49, "W": 0.18, "O1": -0.02, "O2": -0.25, "O3": -0.14, "O4": 0.15, "O5": 0.18, "O6": 0.09}, "reference_band_gap_eV": 0.52, "reference_energy_above_the_crystal_meV_per_atom": -1.7, "reference_structure": {"space_group": "C2/m", "cell": {"a": 10.199, "b": 5.415, "c": 4.98, "beta": 118.13}, "sites": [["Ag", "2a", 0, 0, 0], ["Zn", "4i", 0.2506, 0, 0.8278], ["W", "2d", 0, 0.5, 0.5], ["O", "4i", 0.3367, 0, 0.5676], ["O", "8j", 0.1001, 0.2503, 0.817]]}}, "ground_state": {"method": "r²SCAN", "program": "dft", "energy_above_hull_meV_per_atom": 92, "magnetic_order": "antiferromagnetic"}, "notes_on_the_results": {"notes": ["Barrier to reversal: at most 8.1 meV per atom, which is the rise out of the reference, since that lies lower. The crystal needs only 6.4 meV per atom, or less, to fall into it, over a hump at 43% of the way. The points between the two are interpolated and not relaxed, and another route could be easier.", "The path has a gap at every point that was calculated.", "The search went on to far references, which take a large shear, or a shift of over 1.2 Å for some atom or 0.56 Å as a root mean square, but any that DFT was given couldn't be relaxed, or changed too far as it relaxed.", "The reference lies below the crystal, so the crystal is at best metastable.", "The remaining notes are on the crystal's structure and ground state.", "Without a U, the gap in r²SCAN of a compound with moments on an open d shell can be several times too narrow."]}, "run_times": {"this_property": ["r²SCAN relaxation, 8 runs (20 atoms, spin-polarised): from 15 s (84 k-points, 2 steps) to 2.6 min (90 k-points, 24 steps) on 16 vCPUs (Intel Xeon), summing to 9.2 min.", "r²SCAN single point with band energies, 3 runs (20 atoms, 168 k-points, spin-polarised): from 26 s (bands at 67 k-points) to 92 s (bands at 15 k-points) on 16 vCPUs (Intel Xeon), summing to 3.2 min.", "r²SCAN single point with Berry-phase polarisation, 7 runs (20 atoms, 75 k-points, spin-polarised): 15 to 28 s each on 16 vCPUs (Intel Xeon), summing to 2.3 min.", "The learned potential PET-OMat, screening of polarisation-switching paths (20 atoms, 6 paths): 45 s on 4 vCPUs (AMD EPYC).", "r²SCAN single point, 2 runs (20 atoms, spin-polarised): 23 s (160 k-points) and 88 s (400 k-points) on 16 vCPUs (Intel Xeon).", "Together these used 4.5 vCPU-hours."]}}